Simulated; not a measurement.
{"formula": "YAu2ZnGa", "space_group": "I-4m2", "property": "Bader charges", "method": {"name": "r²SCAN, with Bader's analysis of the density", "program": "our DFT code", "known_error": "In our tests on over 100 crystals, our DFT code's and VASP's mean charges of an element differed by 0.01 e in the median, and by about 0.3 e at most, in perchlorates, where our DFT code's match a calculation with all the electrons."}, "notes": ["A Bader charge is not an oxidation state: in a salt it's usually smaller, and in an alloy it also counts how the atoms share the space.", "Our own script averages the atoms' charges, and gives any maximum of the density on a bond between two like atoms of a non-metal or metalloid to those atoms.", "Electrons between the atoms, as in an electride, count as an atom's unless the density has a maximum there.", "The values leave out spin–orbit coupling."], "values": {"mean_charges_e": {"Y": 1.86, "Au": -1.28, "Zn": 0.34, "Ga": 0.37}, "mean_basin_volumes_Å3": {"Y": 15.8, "Au": 25.8, "Zn": 14.2, "Ga": 15.8}}, "structure": {"cell": {"a": 3.948, "c": 12.489}, "sites": [["Y", "2a", 0, 0, 0], ["Au", "4e", 0, 0, 0.3906], ["Zn", "2c", 0, 0.5, 0.25], ["Ga", "2d", 0, 0.5, 0.75]], "relaxed_in": "r²SCAN", "starting_structure": "a calculated one from the Alexandria database"}, "ground_state": {"method": "r²SCAN", "program": "our DFT code", "energy_above_hull_meV_per_atom": 36, "magnetic_order": "none"}, "run_times": {"this_property": ["Our DFT code, r²SCAN single point with Bader charges (5 atoms, 972 k-points): 21 s on 4 vCPUs (AMD EPYC)."]}}